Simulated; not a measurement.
{"series": "V adatoms on faces of Nb", "what_changes": "the face", "about": "These values are gathered from the members' own records, and the series may have further members that aren't given here. A pair of members is compared in the methods that have both. The methods disagree on it if two put it in opposite orders, each by more than any stated margin, and it's otherwise too close to tell if one is within that margin. Signs are counted likewise. A percentage is null where the mean size is within the margin. Agreement between methods doesn't show that they're right.", "quantities": [{"quantity": "barrier for hopping, in the easiest direction, in eV", "methods_and_checks": ["Plane-wave PAW in the DFT code. Sites and paths were searched on a learned potential that was corrected to each member's first method, and were converged in every semilocal one, while any hybrid's values are single points. A barrier for hopping is the highest saddle on the lowest route that was found from the adatom's lowest site to a copy of it, less that site's energy. On flat faces, mostly of metals, r²SCAN+rVV10's barriers have a median error of 26% against 87 measurements, which misses our mark of 20%."], "members": [{"member": "Nb(100)", "note": "Its own record lists a doubt.", "r²SCAN+rVV10": 0.776, "PBEsol": 0.847, "RPBE": 0.809}, {"member": "Nb(110)", "note": "Its own record lists a doubt.", "r²SCAN+rVV10": 0.195, "PBEsol": 0.277, "RPBE": 0.236}], "agreement": {"margin": 0.02, "all methods": {"on_each_member's_sign": {"agree": 2, "disagree": 0}, "on_each_pair's_order": {"agree": 1, "disagree": 0}}, "PBEsol against r²SCAN+rVV10": {"on_each_member's_sign": {"agree": 2, "disagree": 0}, "on_each_pair's_order": {"agree": 1, "disagree": 0}, "mean_difference": 0.0765, "mean_absolute_difference_as_percent_of_the_mean_size": 15.8, "mean_absolute_difference_in_changes_between_members_as_percent_of_their_mean_size": 1.9}, "RPBE against r²SCAN+rVV10": {"on_each_member's_sign": {"agree": 2, "disagree": 0}, "on_each_pair's_order": {"agree": 1, "disagree": 0}, "mean_difference": 0.037, "mean_absolute_difference_as_percent_of_the_mean_size": 7.6, "mean_absolute_difference_in_changes_between_members_as_percent_of_their_mean_size": 1.4}}}, {"quantity": "adsorption energy, in eV", "methods_and_checks": ["Plane-wave PAW in the DFT code. Sites and paths were searched on a learned potential that was corrected to each member's first method, and were converged in every semilocal one, while any hybrid's values are single points. An adsorption energy is from the clean slab and the free atom, and is negative where the atom binds. Against 26 measured adsorption energies of metal atoms, nearly all on metals, r²SCAN+rVV10's median error is 26% (0.53 eV; always guessing the measured median gives 15%), and it binds too strongly in 21. That misses our mark of 10%."], "members": [{"member": "Nb(100)", "note": "Its own record lists a doubt.", "r²SCAN+rVV10": -4.476, "PBEsol": -5.61, "RPBE": -4.447}, {"member": "Nb(110)", "note": "Its own record lists a doubt.", "r²SCAN+rVV10": -3.956, "PBEsol": -4.562, "RPBE": -3.751}], "agreement": {"margin": 0.02, "all methods": {"on_each_member's_sign": {"agree": 2, "disagree": 0}, "on_each_pair's_order": {"agree": 1, "disagree": 0}}, "PBEsol against r²SCAN+rVV10": {"on_each_member's_sign": {"agree": 2, "disagree": 0}, "on_each_pair's_order": {"agree": 1, "disagree": 0}, "mean_difference": -0.87, "mean_absolute_difference_as_percent_of_the_mean_size": 20.6, "mean_absolute_difference_in_changes_between_members_as_percent_of_their_mean_size": 101.5}, "RPBE against r²SCAN+rVV10": {"on_each_member's_sign": {"agree": 2, "disagree": 0}, "on_each_pair's_order": {"agree": 1, "disagree": 0}, "mean_difference": 0.117, "mean_absolute_difference_as_percent_of_the_mean_size": 2.8, "mean_absolute_difference_in_changes_between_members_as_percent_of_their_mean_size": 33.8}}}]}